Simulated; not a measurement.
{"property": "capture of carriers at a defect's level", "host": "zinc-blende GaAs", "formula": "GaAs", "space_group": "F-43m", "defect": "Be on a site of Ga next to Cu on a site of Ga", "symbol": "Be_Ga–Cu_Ga", "level": "(-1/-2)", "series": ["Capture at the levels of Be_Ga–Cu_Ga in zinc-blende GaAs", "Capture at the (-1/-2) level of Be_Ga in zinc-blende GaAs, alone and with a neighbouring defect", "Capture at the (-1/-2) level of Cu_Ga in zinc-blende GaAs, alone and with a neighbouring defect"], "method": "Every value is calculated by DFT, and not measured, in our plane-wave PAW DFT code. Each is under its method's name: the screened hybrid HSE06; DD-r²SCAN, which is r²SCAN with a share of 1/ε∞ = 0.086 of unscreened exact exchange; the middle-range hybrid HISS; or plain r²SCAN, whose gap is too narrow. The cell has 216 sites, on r²SCAN's lattice, with one mean-value k-point and smooth cutoffs centred on 360 eV (HSE06 and HISS) and 450 eV (DD-r²SCAN and r²SCAN). The defect's runs and the band edges take large frozen cores for As. Each charge's start came from a search of many sites, shapes and spins in r²SCAN and HSE06, on an earlier build. HSE06 relaxed those starts. To find two states that a downhill path joins, one charge's structure is then given the other charge and relaxed. Each method relaxed both states at those spins, and followed each along the line through the minima, with closed shells kept unpolarised. Lower electronic states were searched for at both minima's structures, and not at the other points. The points take a looser SCF tolerance than the default, which moved a test's energy by under 0.2 meV. Where the carrier leaves its orbital on the defect, the difference of the two curves is extended as a straight line. Levels have Kumagai and Oba's correction (Phys. Rev. B 89, 195205), and count from that method's own band edges. The ions beyond the cell are added, as a second vibration that a point charge displaces, to the relaxation energies, Huang–Rhys factors, light, barriers and cross-sections. Cross-sections follow Alkauskas, Yan and Van de Walle (Phys. Rev. B 90, 075202), on each method's anharmonic curves. All take HSE06's electron–phonon coupling with the bands within 26 meV of the edge, uncorrected for the cell's charge, and a point charge's Sommerfeld factor at HSE06's harmonic mean mass. That analysis is by our own code. There is no spin–orbit coupling, dispersion term, vibrational entropy or narrowing of the gap by vibrations.", "lab_check": {"result": "This kind missed most of the marks that were set before it was compared with measurements. Only its levels passed. The figures are HSE06's, mostly for Si, Ge and GaN, and no gate oxide or silicon nitride was checked.", "levels": "Passed in HSE06 and DD-r²SCAN, and missed in the other two. 55 of 57 were found, and missed by 0.13 eV on average (10% of the gap), and by up to 0.67. DD-r²SCAN's missed by 0.13, HISS's by 0.18 and r²SCAN's by 0.28. Differences within a host missed by 0.14 eV, which is 90% of their mean size, though those over 0.2 eV had the right sign in 93% of pairs. The only three in oxides (Ga₂O₃ and ZnO) were all about 0.4 eV too shallow (34 to 71% of their depth). HSE06's gaps of GaN and AlN are 8% too narrow, and the other hybrids' 5 to 16% too wide. Oxides' gaps may be further off.", "relaxation_energies": "Missed. 20 were too large by 0.17 eV on average (53% of the measured mean), as an offset and not a factor, and the other hybrids' were larger still. In GaN about 0.07 eV of that comes from how the measured ones are defined. Changes within a host were good to 28%, and those over 0.1 eV had the right sign in 96% of pairs. Ten phonon energies were 37% too low, largely as they leave out the ions beyond the cell.", "light": "Missed. All 16 energies were too low, by 0.45 eV on average (17%; DD-r²SCAN's missed by 12% and HISS's by 11%) and by up to 1.3 in ZnO, though changes over 0.2 eV within a host all had the right sign. Ten widths in GaN were within 11% on average, but their order was unreliable.", "cross_sections": "Missed badly. 30 of 44 got a value. The 16 that release under three times their relaxation energy were off by a median factor of 10, and by up to 10⁵. The other 14 were off by a median factor of about 6,000, and by up to 10¹⁰ or more, nearly all too low, as were all 7 at attractive centres.", "barriers": "Missed. The cross-sections' own had a value for only 11, which missed by 0.02 eV on average, or as much as their size. Of the 16 classical barriers on the curves, 8 were under 0.1 eV, and the rest were 0.12 to 2.3 eV. So a high barrier or a small cross-section here doesn't show that the real capture is slow."}, "known_error": "A random sample, of 69 levels of 25 defects, was repeated in HSE06 in a cell about twice as large, at one k-point. In gaps over 2 eV the levels moved by 0.3% of the gap on average, the relaxation energies by 1.5% of their mean and the barriers by 5% of theirs. In narrower gaps those were 1.3%, 7% and 27%, the last mostly in a few cases. Cross-sections typically moved under twofold, but at worst by over 10⁵ (in Ge). By the later, fuller set of those repeats, about one in nine distances between the minima, and one in seven Huang–Rhys factors, moved by 10% or more. Searching 26 crossings in all coordinates changed their barriers by about 20% of their mean, and lowered 5 by over 0.1 eV. In a small cell, VASP's HSE06 repeated 172 sums of the two relaxation energies to 0.3% of their mean in the wider gaps, and to 0.5% in the narrower. In one more it ended in another electronic state, and was 55% higher. A barrier that rests on an extended curve is rough. Searching 61 defects again, with three times the random moves, found a lower state at 7 of their 183 stable charges (4%).", "definitions": "Q is the mass-weighted distance along the straight line from the higher charge's minimum (x = 0) to the lower's (x = 1). A charge's relaxation energy is its energy at the other's structure above its own minimum. Its phonon energy is from the cell's curvature along Q about that minimum, and its Huang–Rhys factor counts the phonons in its relaxation. A barrier on the curves is the least classical energy at which the two states meet, with the carrier at its band's edge. Tunnelling or a crossing off the line can make a real activation energy far lower, and a repulsive centre's field adds to it. Marcus's is (released − λ)²/4λ, for the mean relaxation energy λ, where the two are within twofold. A capture is inverted if it releases more than the final charge's relaxation energy. Light's energies are vertical ones, between the level and that band's edge. They're given where they lie in the gap and both charges keep the carrier on the defect, and don't show that it glows. A width is at half height, for a Gaussian. It takes one vibration along the line for all those in the cell, and so is narrower than they would give wherever soft and stiff ones both take part. A cross-section is for direct capture by many phonons alone, into one final structure, and is the coefficient over √(3kT/m), with the density-of-states mass. It leaves out capture through excited or hydrogen-like states, other vibrations, Auger capture and light, so a real one can be far larger. The carrier is taken to be in its band, though many oxides trap holes by themselves. A host's atom between the sites, with an empty site beside it, has sometimes just swung aside by about 1 Å, with its bonds whole. A small v is a vacancy.", "notes_with_values_in_HSE06_unless_they_name_another_method": ["Some of these results are doubtful; see the notes after them."], "band_gap_eV": {"HSE06": 1.35, "DD-r²SCAN": 1.35, "HISS": 1.72, "r²SCAN": 0.96}, "level_above_valence_band_eV": {"HSE06": 0.39, "DD-r²SCAN": 0.45, "HISS": 0.44, "r²SCAN": 0.35}, "distance_between_the_minima_u½Å": {"HSE06": 1.77, "DD-r²SCAN": 1.57, "HISS": 1.92, "r²SCAN": 1.38}, "longest_move_of_an_atom_Å": {"HSE06": 0.07, "DD-r²SCAN": 0.06, "HISS": 0.07, "r²SCAN": 0.05}, "part_of_each_relaxation_energy_from_ions_beyond_the_cell_eV": 0.01, "states": [{"charge": -1, "net_spin_μB": 2, "structure_in_HSE06": "One Cu lies on a 4-fold site of Ga, with 4 As at 2.37 to 2.42 Å. One Be lies on a 4-fold site of Ga, with 4 As at 2.26 to 2.29 Å. Those two atoms are 4.00 Å apart.", "relaxation_energy_eV": {"HSE06": 0.07, "DD-r²SCAN": 0.06, "HISS": 0.1, "r²SCAN": 0.05}, "phonon_energy_meV": {"HSE06": 13, "DD-r²SCAN": 13, "HISS": 14, "r²SCAN": 13}, "Huang_Rhys_factor": {"HSE06": 4.9, "DD-r²SCAN": 4.2, "HISS": 6.3, "r²SCAN": 3.3}}, {"charge": -2, "net_spin_μB": 1, "structure_in_HSE06": "One Cu lies on a 4-fold site of Ga, with 4 As at 2.38 to 2.42 Å. One Be lies on a 4-fold site of Ga, with 4 As at 2.26 to 2.29 Å. Those two atoms are 3.98 Å apart.", "relaxation_energy_eV": {"HSE06": 0.09, "DD-r²SCAN": 0.07, "HISS": 0.11, "r²SCAN": 0.06}, "phonon_energy_meV": {"HSE06": 14, "DD-r²SCAN": 14, "HISS": 15, "r²SCAN": 14}, "Huang_Rhys_factor": {"HSE06": 5.5, "DD-r²SCAN": 4.6, "HISS": 7.0, "r²SCAN": 3.5}}], "electron_capture": {"reaction": "Be_Ga–Cu_Ga(-1) + e⁻ → Be_Ga–Cu_Ga(-2)", "centre": "repulsive", "energy_released_eV": {"HSE06": 0.96, "DD-r²SCAN": 0.9, "HISS": 1.28, "r²SCAN": 0.6}, "barrier_rests_on_an_extended_curve_in": "HSE06, DD-r²SCAN, HISS and r²SCAN", "barrier_on_the_curves_eV": {"HSE06": 1.98, "DD-r²SCAN": 2.03, "HISS": "over 2.5", "r²SCAN": 1.18}, "Marcus's_barrier_eV": {"HSE06": 2.46, "DD-r²SCAN": 2.5, "HISS": "over 2.5", "r²SCAN": 1.4}, "emitted_light_eV": {"HSE06": 0.87, "DD-r²SCAN": 0.82, "HISS": 1.16, "r²SCAN": 0.55}, "its_width_at_0_K_eV": {"HSE06": 0.09, "DD-r²SCAN": 0.09, "HISS": 0.11, "r²SCAN": 0.08}, "absorbed_light_that_frees_the_carrier_eV": {"HSE06": 1.03, "DD-r²SCAN": 0.96, "HISS": 1.37, "r²SCAN": 0.66}, "doubts_on_the_cross_section": "In HSE06 the capture releases over three times its relaxation energy, where one vibration gives far too little, and other routes usually take over. The coupling along the line is very weak, as it is where symmetry forbids it, so other vibrations, or a band just past the edge, may carry the capture.", "direct_multiphonon_cross_section_at_300_K_cm²": {"HSE06": "under 1e-24", "DD-r²SCAN": "under 1e-24", "HISS": "under 1e-24", "r²SCAN": "under 1e-24"}, "in_HSE06": {"coupling_eV_per_u½Å": 0.0001, "coupling_taken_at": "Be_Ga–Cu_Ga(-2)", "Sommerfeld_factor_at_300_K": 0.24}}, "hole_capture": {"reaction": "Be_Ga–Cu_Ga(-2) + h⁺ → Be_Ga–Cu_Ga(-1)", "centre": "attractive", "energy_released_eV": {"HSE06": 0.39, "DD-r²SCAN": 0.45, "HISS": 0.44, "r²SCAN": 0.35}, "barrier_rests_on_an_extended_curve_in": "HSE06, DD-r²SCAN, HISS and r²SCAN", "barrier_on_the_curves_eV": {"HSE06": 0.44, "DD-r²SCAN": 0.7, "HISS": 0.38, "r²SCAN": 0.51}, "Marcus's_barrier_eV": {"HSE06": 0.31, "DD-r²SCAN": 0.53, "HISS": 0.27, "r²SCAN": 0.41}, "emitted_light_eV": {"HSE06": 0.32, "DD-r²SCAN": 0.39, "HISS": 0.35, "r²SCAN": 0.3}, "its_width_at_0_K_eV": {"HSE06": 0.08, "DD-r²SCAN": 0.08, "HISS": 0.09, "r²SCAN": 0.07}, "absorbed_light_that_frees_the_carrier_eV": {"HSE06": 0.48, "DD-r²SCAN": 0.52, "HISS": 0.56, "r²SCAN": 0.41}, "doubts_on_the_cross_section": "In HSE06 the capture releases over three times its relaxation energy, where one vibration gives far too little, and other routes usually take over. An attractive centre often captures much faster through its hydrogen-like states.", "direct_multiphonon_cross_section_at_300_K_cm²": {"HSE06": 2e-17, "DD-r²SCAN": 1.7e-19, "HISS": 4.1e-17, "r²SCAN": 1.1e-17}, "its_range_among_the_hybrids_in_decades": 2.4, "in_HSE06": {"coupling_eV_per_u½Å": 0.027, "coupling_taken_at": "Be_Ga–Cu_Ga(-1)", "Sommerfeld_factor_at_300_K": 8.7, "coefficient_at_300_K_cm³_per_s": 3.1e-10, "cross_section_cm²": {"150 K": 9.7e-19, "450 K": 1.7e-16}, "its_activation_energy_near_300_K_eV": 0.13}}, "agreement_between_methods": {"the_level_lies": {"in the gap's lower half": "HSE06, DD-r²SCAN, HISS and r²SCAN"}, "the_lower_barrier_on_the_curves_is": {"the hole's": "HSE06, DD-r²SCAN, HISS and r²SCAN"}, "the_electron's_capture_is": {"inverted": "HSE06, DD-r²SCAN, HISS and r²SCAN"}, "the_hole's_capture_is": {"inverted": "HSE06, DD-r²SCAN, HISS and r²SCAN"}, "range_of_λ_among_the_hybrids_as_percent_of_its_mean": 44}, "atoms_in_HSE06": {"orbital_that_takes_the_carrier": "By Löwdin's projections at x = 0.5 and one k-point, which can make like atoms differ, it has 15% on As6 (mostly p), 15% on As7 (mostly p) and 10% on Cu1 (mostly d), and 22% on the half of the atoms that is furthest from the defect.", "bonds_and_near_distances_that_change_most_Å_from_-1_to_-2": ["As6–Ga2 2.458 → 2.417", "Ga1–As7 2.458 → 2.417", "As7–Cu1 2.415 → 2.385", "As6–Cu1 2.414 → 2.385", "Ga1–As9 2.476 → 2.456", "Ga2–As8 2.475 → 2.456"], "columns": "atom | place at x = 0, in Å from the defect's middle | move to x = 1, in Å | moments at x = 0 and 1, in μB | Bader charges likewise", "nearest_atoms": ["Cu1 | -0.05 1.41 -1.41 | 0.05 0.00 0.00 | 0.32 0.24 | 0.23 0.23", "Be1 | 0.05 -1.41 1.41 | 0.00 0.01 -0.01 | 0.01 0.01 | 1.54 1.54", "As1 | -1.21 -0.09 0.09 | 0.00 0.01 -0.01 | 0.25 0.23 | -0.88 -0.87", "As2 | 1.36 -2.73 0.08 | 0.00 0.01 -0.01 | 0.01 0.00 | -1.01 -1.02", "As3 | 1.36 -0.08 2.73 | 0.00 0.01 0.00 | 0.01 0.00 | -1.01 -1.02", "As4 | -1.29 -2.72 2.72 | 0.00 0.01 -0.01 | 0.03 0.02 | -1.01 -1.01", "As5 | -1.35 2.81 -2.81 | 0.00 -0.01 0.01 | 0.04 0.01 | -0.75 -0.75", "As6 | 1.41 0.04 -2.76 | -0.05 -0.03 -0.03 | 0.21 0.06 | -0.66 -0.72", "As7 | 1.41 2.76 -0.04 | -0.06 0.02 0.03 | 0.21 0.07 | -0.66 -0.72", "Ga1 | 0.02 4.23 1.37 | 0.03 0.03 0.03 | 0.02 0.00 | 0.80 0.80", "Ga2 | 0.02 -1.37 -4.23 | 0.04 -0.03 -0.03 | 0.02 0.00 | 0.80 0.80", "As8 | 1.44 -2.80 -5.67 | 0.01 -0.03 -0.03 | 0.04 0.00 | -0.81 -0.82", "As9 | 1.44 5.67 2.80 | 0.00 0.03 0.03 | 0.04 0.00 | -0.81 -0.82"]}, "curves_in_HSE06": {"columns": "x | Q in u½Å | the cell's energy in eV above its own minimum, of Be_Ga–Cu_Ga(-1) | of Be_Ga–Cu_Ga(-2). Brackets mark a point that the curve leaves out, as one charge's electrons are changing their state there or before it, and a dash one that wasn't obtained.", "points": ["-6.61 | -11.72 | 2.580 | –", "-4.78 | -8.46 | 1.386 | –", "-3.11 | -5.50 | 0.597 | –", "-1.54 | -2.72 | 0.146 | (0.375)", "0.00 | 0.00 | 0.000 | 0.070", "0.25 | 0.44 | 0.004 | 0.040", "0.50 | 0.89 | 0.015 | 0.018", "0.75 | 1.33 | 0.033 | 0.004", "1.00 | 1.77 | 0.057 | 0.000", "2.40 | 4.26 | (0.305) | 0.141", "3.90 | 6.91 | (0.799) | 0.599", "5.44 | 9.64 | – | 1.394", "7.09 | 12.56 | – | 2.587"]}, "host_crystal": {"primitive_cell_Å": ["2.8340 -2.8341 0.0000", "-2.8340 0.0000 -2.8340", "2.8340 2.8341 0.0000"], "supercell_matrix": [[3, 6, 3], [3, 0, 3], [3, 0, -3]], "nearest_image_Å": 17, "means_over_directions_in_r²SCAN": {"optical_permittivity": 11.67, "static_permittivity": 13.6, "mean_longitudinal_optical_phonon_meV": 36}, "masses_of_one_band_and_valley_in_HSE06": {"electron": {"density_of_states": 0.061, "harmonic_mean": 0.061}, "hole": {"density_of_states": 0.58, "harmonic_mean": 0.13}}}, "notes_on_the_results": {"notes_with_values_in_HSE06_unless_they_name_another_method": ["In the search for starts this pair at -1 and -2 lay above its separated parts at every Fermi level, so there it isn't bound, and would last only while they can't move.", "In r²SCAN part of the carrier's orbital lies far from the defect's middle, so its values may depend on the cell's size.", "In this host bonds that should be equal can come out slightly unequal. "]}, "run_times": ["HSE06 relaxation and search for lower electronic states in our DFT code, 3 runs (216 atoms): 48 to 62 s each on one H100.", "HSE06 in our DFT code: both charges' relaxations, the points of both curves, and the searches for lower electronic states (216 atoms): 426 s on one H100.", "HSE06 relaxation of the perfect supercell, and band edges in the primitive cell, in our DFT code (216 atoms): 17 s on one H200.", "HSE06 electron–phonon couplings with the band edges in our DFT code (216 atoms): 361 s on one H100.", "DD-r²SCAN in our DFT code: both charges' relaxations, the points of both curves, and the searches for lower electronic states (216 atoms): 608 s on one H100.", "DD-r²SCAN relaxation of the perfect supercell, and band edges in the primitive cell, in our DFT code (216 atoms): 23 s on one H100.", "HISS in our DFT code: both charges' relaxations, the points of both curves, and the searches for lower electronic states (216 atoms): 559 s on one H100.", "HISS relaxation of the perfect supercell, and band edges in the primitive cell, in our DFT code (216 atoms): 28 s on one H200.", "r²SCAN in our DFT code: both charges' relaxations, the points of both curves, and the searches for lower electronic states (216 atoms): 3,404 s on 32 vCPUs (Intel Xeon 6975P-C).", "r²SCAN relaxation of the perfect supercell, and band edges in the primitive cell, in our DFT code (216 atoms): 41 s on 32 vCPUs (AMD EPYC)."]}